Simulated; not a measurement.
{"formula": "ZnMnTe2", "space_group": "R3m", "property": "band gap", "method": {"name": "HSE06, without phonons or spin–orbit coupling, but for the values that name the coupling", "program": "dft", "known_error": "In our tests on eight chalcogenides of divalent manganese, HSE06 missed the measured gap by 0.3 eV on average, and was about 1 eV too narrow in the one oxide."}, "notes": ["Whether the gap is direct is judged in the zone of the magnetic cell, which is twice as large as the crystal's primitive cell and folds its bands.", "That is with the moments along c, and is only an estimate, since a magnet's band edges may be other states in the two methods.", "The remaining notes are on the crystal's structure and ground state.", "A non-collinear magnetic order, of which none was calculated, may be lower.", "r²SCAN+rVV10 can choose the wrong magnetic order, or give one to a crystal that really has none."], "caution": "The crystal's structure or ground state is in some doubt; see the notes after the results.", "structure": {"cell": {"a": 4.35, "c": 21.595}, "sites": [["Zn", "3a", 0, 0, 0], ["Mn", "3a", 0, 0, 0.499], ["Te", "3a", 0, 0, 0.3731], ["Te", "3a", 0, 0, 0.8777]], "relaxed_in": "r²SCAN+rVV10", "starting_structure": "a calculated one from the Alexandria database"}, "values": {"band_gap_eV": 2.32, "gap_type": "direct", "least_direct_gap_eV": 2.32, "band_gap_with_spin_orbit_eV": 2.2}, "measured": ["Measured on MnZnTe2 (alloy, F-43m): optical gap 2.0 eV (UV-vis-NIR absorption edge)."], "ground_state": {"method": "r²SCAN+rVV10", "program": "dft", "energy_above_hull_meV_per_atom": 26, "band_gap_eV": 1.71, "band_gap_with_spin_orbit_eV": 1.59, "magnetic_order": "antiferromagnetic"}, "notes_on_the_results": {"notes": ["The gap with spin–orbit coupling is HSE06's, less the 0.12 eV that the coupling takes from the gap in r²SCAN+rVV10 on this structure.", "The remaining notes are on the crystal's structure and ground state.", "In its magnetic order, a distortion strains the crystal by up to 0.4%, which is averaged out in the structure that is given."]}, "run_times": {"this_property": ["HSE06 single point with band energies (8 atoms, 36 k-points, bands at 4 k-points, spin-polarised): 50 s on 16 vCPUs (AMD EPYC)."]}}